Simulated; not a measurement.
{"formula": "HfFeAl4", "space_group": "Pmma", "property": "altermagnetism and spin splitting", "method": {"name": "r²SCAN", "program": "dft", "known_error": "Its classing of a given order agreed with a second analysis for all 137 antiferromagnets in our tests, so it is as sure as the calculated order and structure."}, "notes": ["In the calculated order, spins are opposed in all of the Fe–Fe pairs at 3.92 Å and in none at 4.60 Å. The real crystal's pattern can be another.", "The values leave out spin–orbit coupling.", "The remaining notes are on the crystal's structure and ground state.", "r²SCAN puts the magnetic metals Cr, Fe and Co too low in energy beside many of their compounds, so one that has been made can seem unstable, most of all where that element is among its competing phases.", "r²SCAN can give a metal moments that are too large, or that the real one lacks, and can choose the wrong order."], "values": {"is_altermagnet": false, "largest_spin_moment_within_a_sphere_μB": 0.86}, "structure": {"cell": {"a": 7.428, "b": 3.916, "c": 6.446}, "sites": [["Hf", "2e", 0.25, 0, 0.3882], ["Fe", "2e", 0.25, 0, 0.7891], ["Al", "2a", 0, 0, 0], ["Al", "2f", 0.25, 0.5, 0.0456], ["Al", "4j", 0.0652, 0.5, 0.6868]], "relaxed_in": "r²SCAN", "starting_structure": "a calculated one from the Alexandria database"}, "ground_state": {"method": "r²SCAN", "program": "dft", "energy_above_hull_meV_per_atom": 141, "magnetic_order": "antiferromagnetic"}, "notes_on_the_results": {"notes": ["It isn't an altermagnet, since a translation takes one spin's atoms to the other's, which makes the two spins' bands the same at every k-point. None of the orders that were searched is one."]}}